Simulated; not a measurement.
{"formula": "GaAl3N4", "space_group": "Cm", "property": "point defect", "of": {"defect": "Ga vacancy"}, "method": {"name": "HSE06 supercell at one k-point, with the atoms held where r²SCAN left them after a search in PBEsol, and corrected for its size", "program": "VASP 6.6.1, with our DFT code for the band gap and the permittivities, and pydefect 0.10.1 for the correction", "known_error": "This sort of defect wasn't checked systematically, but donors' levels deeper than 0.1 eV were 0.3 eV from measured ones on average, and anion vacancies' 0.5 eV; it binds localised holes less deeply than our study in r²SCAN, by up to 2 eV in the widest gaps."}, "notes": ["Charges from +3 to −3 were calculated, in a supercell of 64 atoms whose images lie 9.7 Å apart. There, at one mean-value k-point, away from Γ, VASP relaxed 47 defect structures with PBEsol, and then, with r²SCAN, the best at each charge that the defect held. A relaxation stops, often at its first step in the second functional, once it is predicted to gain under 4 meV more in the first or 8 meV in the second, and that gain is counted. One that runs out of steps may have up to 50 meV left. The size correction (after Kumagai and Oba) uses a static permittivity of 8.1 to 9.4 by axis.", "At a charge of −1 or above, the vacancy's holes can bond the anions around it in many ways. So further starting structures brought those anions together, or moved one towards the empty site. The most promising new structures, if any, were also relaxed in r²SCAN, and count where it finds them clearly lower. A still lower one isn't ruled out.", "The remaining notes are on the crystal's structure and ground state.", "The gap in r²SCAN is typically 20 to 30% too narrow, by our tests."], "caution": "Some of these results are doubtful; see the notes after them.", "structure": {"cell": {"a": 11.437, "b": 3.125, "c": 5.41, "beta": 118.23}, "sites": [["Ga", "2a", 0, 0, 0], ["Al", "2a", 0.2479, 0, 0.5825], ["Al", "2a", 0.4992, 0, 0.4999], ["Al", "2a", 0.7503, 0, 0.0836], ["N", "2a", 0.1937, 0, 0.1936], ["N", "2a", 0.4357, 0, 0.7633], ["N", "2a", 0.6886, 0, 0.6899], ["N", "2a", 0.9389, 0, 0.2791]], "relaxed_in": "r²SCAN", "starting_structure": "an ordered model of a disordered alloy, made by putting other elements into a structure from the Materials Project or the Crystallography Open Database and relaxing it with the learned potential PET-OMat"}, "values": {"host_band_gap_eV": 4.89, "stable_charges": null, "transition_levels": [{"charges": "+3/0", "above_valence_band_eV": null, "below_conduction_band_eV": null}, {"charges": "0/-1", "above_valence_band_eV": 1.9, "below_conduction_band_eV": 2.99}, {"charges": "-1/-2", "above_valence_band_eV": 2.47, "below_conduction_band_eV": 2.42}, {"charges": "-2/-3", "above_valence_band_eV": 2.93, "below_conduction_band_eV": 1.96}]}, "ground_state": {"method": "r²SCAN", "program": "our DFT code", "energy_above_hull_meV_per_atom": 5, "magnetic_order": "none"}, "notes_on_the_results": {"notes": ["VASP then ran HSE06 on eight of the defect's structures and on the perfect cell, with the atoms held. Those are the states that were stable in r²SCAN or might become so, and the hybrid hasn't tested any other charge. The valence-band top is the perfect cell's highest level, moved by r²SCAN's step from its k-point to the true top, and the gap of 4.9 eV is HSE06's by our DFT code.", "The study in r²SCAN has these doubts. The closed shell at a charge of +1 came out unstable beside a stable open one, from whose structure it wasn't started. So a lower form or spin of it may have been missed, and its energy and levels aren't settled. The hybrid ran only on its structures, so a level beside a charge of +1 isn't settled here either.", "A hybrid can put a charge's structures and spins in another order than r²SCAN does, and tends to favour bonds between anions. So any other one that r²SCAN had relaxed was to be repeated too, if by r²SCAN's differences of energy it would come within 0.2 eV of being stable in HSE06, or within 0.8 eV where it has more such bonds than r²SCAN's choice. That added one run, at a charge of 0, but that changes none of the stable states.", "As the Fermi level rises through the gap, the defect's charge seems to go from +3 to 0, then −1, then −2, then −3. (+3/0) isn't settled, and came out 0.99 eV above the valence-band top and 3.90 eV below the conduction-band bottom. It takes more than one electron at once (negative U), and there the charge +2 lies 0.45 eV higher and +1 lies 0.79 eV higher. (0/−1) lies 1.90 eV above the valence-band top and 2.99 eV below the conduction-band bottom. (−1/−2) lies 2.47 eV above the valence-band top and 2.42 eV below the conduction-band bottom. (−2/−3) lies 2.93 eV above the valence-band top and 1.96 eV below the conduction-band bottom.", "Counting from the valence-band top, the study from r²SCAN's energies, in the same gap, has (+3/0) at 0.80 eV; (0/−1) at 2.04 eV; (−1/−2) unsettled at 2.48 eV; (−2/−3) at 3.22 eV. That study's energy at a charge of −2 isn't plain r²SCAN's, whose self-interaction tends to spread a carrier. The trapped hole's energy is taken from its orbital, as calculated in the same structure without that carrier. Not all of that study's levels are settled.", "At a charge of −3, its 4 nearest N (at first 1.94 Å away) move about 0.15 Å outwards. At a charge of −2, with one unpaired electron and 73% of the atoms' spin on one N, its 4 nearest N (at first 1.94 Å away) move about 0.15 Å outwards. At a charge of −1, with two unpaired electrons and 72% of the atoms' spin on two N, its 4 nearest N (at first 1.94 Å away) move about 0.15 Å outwards. At a charge of 0, with three unpaired electrons and 82% of the atoms' spin on four N, its 4 nearest N (at first 1.94 Å away) move about 0.15 Å outwards. At a charge of +3, one N atom nearby moves 2.0 Å, into the empty site, and then has 3 N at 1.56 Å.", "With self-interaction taken out, the study in r²SCAN traps a hole 3.22 eV from the valence-band top, at a charge of −2. Methods can differ by half an eV or more on such a carrier, even on one structure.", "Each charge's spin was chosen at a k-point that splits degenerate levels, and in PBEsol unless another came close there, so a higher one may be the true one. At a charge of +3 it has in effect become N on Ga's site beside a vacancy of N. No barrier to that change was calculated, so a plain vacancy may persist, with other levels. Only the nearest neighbours are listed, so longer bonds may be left out.", "HSE06 often makes so wide a gap too narrow, by a few tenths of an eV or, in the widest, by over 2 eV, so levels may lie further from one edge or both than is given, and one just inside the true gap may be missed.", "Another form of this crystal is 3 meV per atom lower, so this one may be unstable to a distortion that this supercell can't hold."]}, "run_times": {"this_property": ["Our DFT code, r²SCAN single point (8 atoms, 120 k-points): 4 s on 4 vCPUs (Intel Xeon 6975P-C).", "Our DFT code, HSE06 single point (8 atoms, 72 k-points): 10 s on 16 vCPUs (AMD EPYC).", "Our DFT code, r²SCAN single point with band energies (8 atoms, 243 k-points, bands at 4 k-points): 7 s on 4 vCPUs (AMD EPYC 9R45).", "Our DFT code, r²SCAN DFPT Γ-point phonons, permittivity and Born charges with their ground state (8 atoms, 120 k-points, further k-points of its own for the field's response): 43 s on 4 vCPUs (Intel Xeon Platinum 8488C).", "pydefect, finite-size charge corrections, 65 runs: 1 to 3 s each on 4 vCPUs, summing to 2.2 min.", "Its runs, timed or not, include those on the perfect crystal, and the semilocal search for the defect's structures."]}}